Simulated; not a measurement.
{"formula": "ZrFeZn11", "space_group": "C2/m", "property": "altermagnetism and spin splitting", "method": {"name": "r²SCAN", "program": "dft", "known_error": "Its classing of a given order agreed with a second analysis for all 137 antiferromagnets in our tests, so it is as sure as the calculated order and structure."}, "notes": ["The remaining notes are on the crystal's structure and ground state.", "r²SCAN puts the magnetic metals Cr, Fe and Co too low in energy beside many of their compounds, so one that has been made can seem unstable, most of all where that element is among its competing phases.", "r²SCAN can give a metal moments that are too large, or that the real one lacks, and can choose the wrong order."], "values": {"is_altermagnet": false, "largest_spin_moment_within_a_sphere_μB": 2.59}, "structure": {"cell": {"a": 5.066, "b": 12.223, "c": 6.57, "beta": 112.63}, "sites": [["Zr", "2a", 0, 0, 0], ["Fe", "2c", 0, 0, 0.5], ["Zn", "2d", 0, 0.5, 0.5], ["Zn", "4e", 0.25, 0.25, 0], ["Zn", "8j", 0.1136, 0.3936, 0.2163], ["Zn", "8j", 0.1652, 0.173, 0.3527]], "relaxed_in": "r²SCAN", "starting_structure": "a calculated one from the Alexandria database"}, "ground_state": {"method": "r²SCAN", "program": "dft", "energy_above_hull_meV_per_atom": 37, "magnetic_order": "antiferromagnetic"}, "notes_on_the_results": {"notes": ["In the calculated order, spins are parallel out to 6.57 Å, and opposed in all of the Fe–Fe pairs at 6.62 Å and in all at 8.61 Å. The real crystal's pattern can be another.", "It isn't an altermagnet, since a translation takes one spin's atoms to the other's, which makes the two spins' bands the same at every k-point. None of the orders that were searched is one."]}}